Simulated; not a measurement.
{"formula": "CdMoO2(PO4)", "space_group": "P2_1/c", "property": "electronic permittivity and Born charges", "method": {"name": "HSE06 perturbation theory, with the ions held, on the structure from r²SCAN+U (U = 2.7 eV on Mo), in its magnetic order", "program": "dft", "known_error": "In our tests of HSE06 on 15 magnetic insulators, beside four in which it gave no value or didn't finish, the electronic permittivity was typically 6% from the measured one, and no crystal's mean error was much over 10%, except in two compounds of Eu, whose values were 20 and 51% too high, but no tested crystal had a moment on a 4d or 5d metal."}, "notes": ["The indices and the reflectance, at normal incidence, hold well below the gap and above the vibrations, and the polarisability is by Clausius and Mossotti's relation. A single permittivity is a mean over directions, and the single index and the reflectance follow from the mean electronic permittivity. The principal indices are listed lowest first, and the birefringence is their spread.", "Tensors have x along a and y in the plane of a and b, and a Born tensor is that of the atom at its site's listed position, with a row for each direction of the field. An element's sites are numbered in the structure's order.", "The structure's stability wasn't tested in HSE06.", "The remaining notes are on the crystal's structure and ground state.", "The gap in r²SCAN+U may be too narrow, but a U on Mo or W can also open a gap in a crystal that is really a metal.", "r²SCAN+U can choose the wrong magnetic order, or give one to a crystal that really has none.", "A U can give moments to a compound with one d electron that really has none, as it does the metal SrVO₃, and VO₂, whose ions really pair."], "caution": "The crystal's structure or ground state is in some doubt; see the notes after the results.", "structure": {"cell": {"a": 4.907, "b": 8.565, "c": 11.643, "beta": 108.97}, "sites": [["Cd", "4e", 0.1751, 0.1711, 0.0771], ["Mo", "4e", 0.4929, 0.0921, 0.3877], ["P", "4e", 0.1827, 0.056, 0.7906], ["O", "4e", 0.0894, 0.5167, 0.8123], ["O", "4e", 0.1594, 0.0169, 0.9152], ["O", "4e", 0.2233, 0.717, 0.0621], ["O", "4e", 0.2392, 0.2315, 0.7761], ["O", "4e", 0.3732, 0.1081, 0.5359], ["O", "4e", 0.4447, 0.5378, 0.2771]], "relaxed_in": "r²SCAN+U (U = 2.7 eV on Mo)", "starting_structure": "a calculated one from the Materials Project"}, "values": {"electronic_permittivity": 3.5, "refractive_index": 1.87, "principal_refractive_indices": [1.846, 1.871, 1.896], "birefringence": 0.05, "reflectance_below_the_gap": 0.092, "electronic_polarisability_Å3_per_formula_unit": 12.6, "electronic_permittivity_tensor": [[3.41, 0, -0.01], [0, 3.5, 0], [-0.01, 0, 3.6]], "born_charges_e": [{"site": "Cd", "mean": 2.75, "tensor": [[2.47, 0.06, 0.25], [0.06, 2.92, -0.41], [0.01, -0.16, 2.86]]}, {"site": "Mo", "mean": 4.98, "tensor": [[4.86, 0.97, -0.28], [0.81, 4.71, -0.7], [0.28, -0.56, 5.36]]}, {"site": "P", "mean": 4.14, "tensor": [[4.47, 0.09, 0.12], [0.15, 4.2, 0.2], [-0.3, 0.67, 3.75]]}, {"site": "O1", "mean": -2.13, "tensor": [[-2.82, 0.75, -1.17], [0.86, -1.42, 0.58], [-1.28, 0.6, -2.15]]}, {"site": "O2", "mean": -1.94, "tensor": [[-1.62, -0.19, 0.53], [-0.31, -1.7, 0], [0.66, 0.01, -2.51]]}, {"site": "O3", "mean": -1.61, "tensor": [[-2.04, 1.16, -0.73], [1.11, -1.73, 0.58], [-0.36, 0.29, -1.07]]}, {"site": "O4", "mean": -2.07, "tensor": [[-1.27, -0.67, -0.09], [-0.71, -3.24, -0.47], [-0.26, -0.72, -1.69]]}, {"site": "O5", "mean": -2.02, "tensor": [[-1.5, 0.51, 0.7], [0.32, -2.23, 0.58], [0.57, 0.62, -2.34]]}, {"site": "O6", "mean": -2.09, "tensor": [[-2.55, -0.88, 0.67], [-0.83, -1.5, 0.16], [0.66, 0.36, -2.22]]}]}, "ground_state": {"method": "r²SCAN+U", "program": "dft", "energy_above_hull_meV_per_atom": 0, "magnetic_order": "antiferromagnetic"}, "notes_on_the_results": {"notes": ["The remaining notes are on the crystal's structure and ground state.", "A U works against bonds between atoms of Mo or W, and favours moments in their place. In this crystal, atoms of Mo or W have moments, and their polyhedra share edges or faces. Not all such neighbours really bond. But if these do, their moments, their couplings and the gap may be false, and a form with shorter bonds may be more stable. An oxide may also seem much more stable than it is: of 36 with such moments, the U lowered the energy above the hull in 28, and by over 100 meV per atom in 11."]}, "run_times": {"this_property": ["HSE06 single point (36 atoms, 12 k-points, spin-polarised): 11 min on 16 vCPUs (Intel Xeon).", "HSE06 DFPT permittivity and Born charges with their ground state (36 atoms, 12 k-points, further k-points of its own for the field's response, spin-polarised): 20 min on 32 vCPUs (Intel Xeon).", "Together these used 14 vCPU-hours."]}}